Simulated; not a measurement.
{"formula": "FeRhSn4", "space_group": "I422", "property": "magnetic ground state among collinear orders", "method": {"name": "r²SCAN", "program": "dft", "known_error": "On metals of V to Ni other than oxides and halides in our tests, it told rightly whether a magnet has a net moment or is an antiferromagnet in 82 of 96, made strong magnets' net moments 14% too large on average, and gave moments to 13 of 22 that have no magnetic order. Its competing phases and elements may have used any of our builds. Put on one zero, their energies agreed within 0.13 meV per atom in nine of ten, but about one magnetic run in fifty ended in another state."}, "notes": ["The moments are spins alone, and a site's is that within a sphere whose radius is about 0.4 of its atom's shortest bond.", "The values with spin–orbit coupling rest on a further run, with no atom moved and the spins started along c. All the others leave it out.", "r²SCAN puts the magnetic metals Cr, Fe and Co too low in energy beside many of their compounds, so one that has been made can seem unstable, most of all where that element is among its competing phases. r²SCAN puts grey tin, the reference for Sn, about 0.1 eV per atom too far below white tin, the metal (against the real difference in Mehl et al., arXiv:2010.07168). So a metal's formation energy can be about 0.1 eV too high for each Sn atom, as our fit to measured intermetallics also finds, with a wide scatter. That changes its energy above the hull only where elemental Sn is a competing phase.", "Plain r²SCAN's moments in the antiferromagnetic metals that we tested were about right where the measured ones are large, but 1 to 2 μB too high where those are about 2 μB or less. Plain r²SCAN also gives moments, small or large, to many metals that have no magnetic order."], "caution": "Some of these results are doubtful; see the notes after them.", "values": {"magnetic_order": "antiferromagnetic", "kind_of_order_is_decided_in_this_method": false, "net_moment_μB_per_formula_unit": 0.0, "site_moments_μB": {"Fe": [2.67, -2.67], "Rh": [0.1, -0.1]}, "with_spin_orbit": {"sizes_of_spin_moments_μB": {"Fe": 2.69}}, "without_it_on_the_same_k_points": {"sizes_of_spin_moments_μB": {"Fe": 2.69}}, "list_of_orders": [{"order": "parallel spins", "energy_meV_per_magnetic_atom": 0}, {"order": "the ground state's order (spins opposed in half of the Fe–Fe pairs at 5.39 Å, none at 5.44 Å and all at 6.59 Å)", "energy_meV_per_magnetic_atom": 0.1}, {"order": "spins opposed in 1/4 of the Fe–Fe pairs at 5.39 Å, half at 5.44 Å and 1/4 at 6.59 Å", "energy_meV_per_magnetic_atom": 6.5}, {"order": "spins opposed in half of the Fe–Fe pairs at 5.39 Å, all at 5.44 Å and all at 6.59 Å", "energy_meV_per_magnetic_atom": 19.8}, {"order": "spins opposed in all of the Fe–Fe pairs at 5.39 Å, none at 5.44 Å and none at 6.59 Å", "energy_meV_per_magnetic_atom": 73}]}, "structure": {"cell": {"a": 6.582, "c": 5.457}, "sites": [["Fe", "2a", 0, 0, 0], ["Rh", "2b", 0, 0, 0.5], ["Sn", "8j", 0.1607, 0.6607, 0.25]], "relaxed_in": "r²SCAN", "starting_structure": "a calculated one from the Open Quantum Materials Database"}, "ground_state": {"method": "r²SCAN", "program": "dft", "energy_above_hull_meV_per_atom": 129}, "notes_on_the_results": {"notes": ["By their coarse meshes of k-points, the list's energies can be several meV off.", "The magnetic order is undecided, since the lowest states are too close to rank with confidence. One of them has a net moment of 2.2 μB per formula unit, and the values are for another. Spins are opposed in half of the Fe–Fe pairs at 5.39 Å and in none at 5.46 Å. The spins form alternating (110) layers, 4.7 Å apart.", "This is the lowest state found from eight collinear starts. The list's distances and energies, per Fe, are from rougher runs with fewer k-points, on the structure relaxed from parallel spins. With the two compared states relaxed and with the full k-points, this state lies 0.8 meV per Fe below parallel spins. The list leaves out further states, from +22 up."]}}